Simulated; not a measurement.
{"formula": "LaMnIrGe2", "space_group": "I-4m2", "property": "Bader charges", "method": {"name": "r²SCAN, with Bader's analysis of the density", "program": "our DFT code", "known_error": "In our tests on over 100 crystals, our DFT code's and VASP's mean charges of an element differed by 0.01 e in the median, and by about 0.3 e at most, in perchlorates, where our DFT code's match a calculation with all the electrons."}, "notes": ["A Bader charge is not an oxidation state: in a salt it's usually smaller, and in an alloy it also counts how the atoms share the space.", "Our own script averages the atoms' charges, and gives any maximum of the density on a bond between two like atoms of a non-metal or metalloid to those atoms.", "Electrons between the atoms, as in an electride, count as an atom's unless the density has a maximum there.", "The values leave out spin–orbit coupling.", "The remaining notes are on the crystal's structure and ground state.", "r²SCAN can give a metal moments that are too large, or that the real one lacks, and can choose the wrong order."], "caution": "The crystal's structure or ground state is in some doubt; see the notes after the results.", "values": {"mean_charges_e": {"La": 1.51, "Mn": 0.65, "Ir": -1.17, "Ge": -0.5}, "mean_basin_volumes_Å3": {"La": 21.2, "Mn": 12.6, "Ir": 23.0, "Ge": 18.7}}, "structure": {"cell": {"a": 4.147, "c": 10.955}, "sites": [["La", "2a", 0, 0, 0], ["Mn", "2c", 0, 0.5, 0.25], ["Ir", "2d", 0, 0.5, 0.75], ["Ge", "4e", 0, 0, 0.3793]], "relaxed_in": "r²SCAN", "starting_structure": "a calculated one from the Alexandria database"}, "ground_state": {"method": "r²SCAN", "program": "our DFT code", "energy_above_hull_meV_per_atom": 0, "magnetic_order": "antiferromagnetic"}, "notes_on_the_results": {"notes": ["The remaining notes are on the crystal's structure and ground state.", "In its magnetic order, a distortion shifts atoms by up to 0.01 Å, which is averaged out in the structure that is given."]}, "run_times": {"this_property": ["Our DFT code, r²SCAN single point with Bader charges (10 atoms, 480 k-points, spin-polarised): 47 s on 16 vCPUs (AMD EPYC)."]}}